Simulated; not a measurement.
{"formula": "K3B6O10Br", "space_group": "R3m", "property": "relaxed structure and ground state", "method": {"name": "r²SCAN", "program": "VASP 6.6.1", "in_general": "The crystal is relaxed with density functional theory in VASP, a plane-wave PAW code, using r²SCAN, a meta-GGA functional, with spin. DFT starts from a learned potential's guess (PET-MAD or PET-OMat) where that lies near the starting structure, and from the starting structure too where the guess goes far. A few collinear magnetic orders are tried wherever a moment survives, and the relaxation keeps the starting symmetry unless such an order lowers it. All this is at 0 K, for perfectly ordered crystals, without zero-point energy, spin–orbit coupling, a Hubbard U or long-range dispersion forces. VASP gives the energies, forces and stresses, and our own optimiser moves the atoms and the cell, with the stress corrected for the finite cutoff."}, "values": {"volume_Å3_per_atom": 13.07, "density_g_per_cm3": 2.68, "formation_energy_eV_per_atom": -2.532, "cohesive_energy_eV_per_atom": 5.98, "band_gap_eV": 5.94, "least_direct_gap_eV": 5.94, "magnetic_order": "none"}, "structure": {"cell": {"a": 10.114, "c": 8.856}, "sites": [["K", "9b", 0.1527, 0.8473, 0], ["B", "9b", 0.15, 0.85, 0.5539], ["B", "9b", 0.246, 0.754, 0.3361], ["O", "3a", 0, 0, 0.6628], ["O", "9b", 0.2221, 0.7779, 0.4931], ["O", "18c", 0.1002, 0.4328, 0.2573], ["Br", "3a", 0, 0, 0.2205]], "relaxed_in": "r²SCAN", "starting_structure": "a measured one from the Crystallography Open Database", "before_relaxation": {"space_group": "R3m", "cell": {"a": 10.125, "c": 8.869}, "sites": [["K", "9b", 0.1531, 0.8469, 0], ["B", "9b", 0.1499, 0.8501, 0.5553], ["B", "9b", 0.2463, 0.7537, 0.3378], ["O", "3a", 0, 0, 0.6652], ["O", "9b", 0.2218, 0.7782, 0.4939], ["O", "18c", 0.1006, 0.4331, 0.2584], ["Br", "3a", 0, 0, 0.2214]]}}, "measured": ["Measured at an unlisted temperature: a = 10.125 Å and c = 8.869 Å (Xia et al., Journal of Applied Crystallography, 2016; COD 2300613). The relaxed volume is 0.4% smaller. In the measured cell, the relaxed fractional coordinates put every atom within 0.02 Å of its measured place."], "notes_on_the_results": {"notes": ["Relaxed K₃B₆O₁₀Br: space group R3m, 20 atoms in the primitive cell, 13.07 Å³ per atom, 2.68 g/cm³", "Neighbours: K has 6 O (2 at 2.79, 2 at 2.80 and 2 at 2.85 Å) and 2 Br at 3.31 and 3.32 Å. B1 has 3 O (2 at 1.36 and 1 at 1.37 Å). B2 has 4 O (1 at 1.45, 2 at 1.46 and 1 at 1.53 Å). O1 has 3 B at 1.53 Å. O2 and O3 have 2 B at 1.36 to 1.46 Å (125 to 130° apart) and 2 K at 2.79 to 2.85 Å. Br has 6 K (3 at 3.31 and 3 at 3.32 Å). The shortest K–B distance is 3.14 Å.", "Formation energy: −2.532 eV per atom, from bcc K (space group Im-3m), α-rhombohedral B (space group R-3m), O₂ molecules and solid Br₂ (space group Cmce).", "Magnetism: no moments survive from a start with parallel spins.", "Band gap (r²SCAN): 5.94 eV, direct, at Γ."]}, "run_times": {"this_calculation": ["VASP, r²SCAN single point, 2 runs (20 atoms): 2.8 min (3×3×3 k-mesh, spin-polarised, light settings) and 3.0 min (100 k-points) on 4 vCPUs (AMD EPYC).", "The learned potential PET-OMat, finite-difference Hessian to precondition DFT's relaxation (20 atoms): 11 s on 4 vCPUs (AMD EPYC).", "VASP, r²SCAN relaxation (20 atoms, 3×3×3 k-mesh, 5 steps): 7.0 min on 4 vCPUs (AMD EPYC).", "VASP, r²SCAN single point with band energies (20 atoms, 54 k-points, bands at 47 k-points): 6.5 min on 4 vCPUs (AMD EPYC).", "Together these used 78 vCPU-minutes."]}}